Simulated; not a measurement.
{"formula": "Ni3AuN", "space_group": "Pm-3m", "property": "plasma frequency and Fermi velocity", "method": {"name": "r²SCAN", "program": "The DFT code and BoltzTraP2 26.3.1", "known_error": "In our tests on 28 metals, its plasma frequencies missed the measured ones by 13% in the median and were mostly too high, most of all in the magnets Fe and FeSn, at 1.7 and 2.6 times the measured."}, "notes": ["BoltzTraP2 interpolated the bands from 140 irreducible k-points. The sums over the Fermi surface are at 300 K, without spin–orbit coupling. The plasma frequency is Drude's, unscreened. All electrons are taken to have one mean free path λ, which isn't calculated. Correlations that make electrons heavier are left out.", "These are the figures of the magnetic order that is given, and can change much with that order."], "caution": "The crystal's structure or ground state is in some doubt; see the notes after the results.", "structure": {"cell": {"a": 3.801}, "sites": [["Ni", "3c", 0, 0.5, 0.5], ["Au", "1a", 0, 0, 0], ["N", "1b", 0.5, 0.5, 0.5]], "relaxed_in": "r²SCAN", "starting_structure": "a calculated one, made by putting other elements into a structure from the Materials Project or the Crystallography Open Database and relaxing it with the learned potential PET-OMat"}, "values": {"plasma_frequency_eV": 4.23, "rms_fermi_velocity_1e5_m_per_s": 3.17, "resistivity_times_mean_free_path_1e-16_ohm_m2": 9.39, "spin_polarisation_of_current_percent": 10}, "ground_state": {"method": "r²SCAN", "program": "dft", "energy_above_hull_meV_per_atom": 0, "magnetic_order": "ferromagnetic"}, "notes_on_the_results": {"notes": ["The mean plasma frequency is 3.13 eV for the majority spin and 2.84 eV for the minority spin, which add in squares. In these sums the two spins have 0.21 and 0.53 states per eV and atom, with root-mean-square velocities of 4.41 and 2.51 × 10⁵ m/s. With one relaxation time, the current's spin polarisation is 10%, in favour of the majority spin.", "The remaining notes are on the crystal's structure and ground state.", "DFT often gives a metal weak moments that the real one lacks, so this one's may not be real."]}, "run_times": {"this_property": ["r²SCAN single point with band energies, 3 runs (5 atoms, 1,458 k-points, spin-polarised): from 13 s (bands at 60 k-points) to 28 s (bands at 320 k-points) on 4 vCPUs (AMD EPYC), summing to 56 s.", "BoltzTraP2, band interpolation and Boltzmann transport, 2 runs (5 atoms, 10 bands): 7 s (60 irreducible k-points) and 8 s (140 irreducible k-points) on 4 vCPUs (Intel Xeon).", "Together these used 4.7 vCPU-minutes."]}}